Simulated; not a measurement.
{"material": "Cu(111) on HfO₂(001) (tetragonal zirconia structure)", "family": "metal films on oxides and halides", "design": {"metal": "Cu(111)", "substrate": "t-HfO2(001)"}, "interface": "Cu(111) on HfO₂(001) (tetragonal zirconia structure)", "metal_structure": "fcc", "model": "A clean film on a clean face, at 0 K. It is strained to a common cell with at least six of its atoms to a layer, and never to a smaller one or a multiple of that, even where the two lattices match, so it usually meets the face at many different sites. The work of adhesion is the work to part them, or twice the metal's surface energy if that is less. The contact angle follows from it by the Young–Dupré equation.", "method": "r²SCAN+rVV10 with PAW at 450 eV, in the DFT code. The learned potential PET-MAD searched for the face's reconstruction and the film's placing, and DFT relaxed the lowest that it found, with the ceramic's lower half held and the film's outer layers rigid. There is no dipole correction. Each material's crystal and surface energy, and an insulator's band edges, were calculated once beforehand, and aren't among this design's timed runs.", "check_against_measurements": {"summary": "The work of adhesion was compared with published wetting, mostly read at second hand (Harding 1970, Ogino 1973, Li 1992, Gladkikh 2015, and others). Nearly all is of liquid drops, whose works were divided by 0.78, the median ratio of the liquids' measured tensions to the calculated surface energies. On 46 pairs, changes were 0.73 J/m² off, against 0.84 for predicting none, but changes of substrate alone were no better than predicting none, and Fe, Co and Ni on silica came out about 1 J/m² too low. So the least change is supported only for a change of metal. A single contact angle, fitted to all pairs, does better, at 0.60. Pairs that reacted in the laboratory were left out, though some are allowed here, such as Ti on MgO. The angle was not scored, and the height and the barrier are unchecked. Three pairs that were found later, on Y₂O₃ and BaTiO₃, were missed by 0.4 to 0.6 J/m², and leave those figures nearly as they are. Only 16 of the listed crystals were compared, so the rest are unchecked, as are films of Sb, Bi and compounds.", "properties": {"work of adhesion": {"bar": "missed, with an error in a change of 0.73 J/m² where at most 0.45 was allowed, and 73% of signs right where 80% were needed", "least_change_taken_as_resolved": "0.8 J/m²"}}, "failed": {"a work of adhesion's change between two substrates": "an error in a change of 0.68 J/m², against a bar of 0.45 and 0.60 for predicting no change"}}, "work_of_adhesion_J_per_m2": 0.85, "work_to_part_J_per_m2": 0.85, "work_to_part_before_sides_relax_J_per_m2": 1.08, "work_to_part_by_PET_MAD_J_per_m2": 0.6, "given_back_as_sides_relax_J_per_m2": {"film": 0.05, "ceramic": 0.17}, "contact_angle_degrees": 123, "metal_surface_energy_J_per_m2": 1.85, "ceramic_surface_energy_mean_of_both_faces_J_per_m2": 1.74, "first_layer_above_highest_ceramic_atom_angstrom": 2.06, "first_layer_to_nearest_ceramic_atom": {"Cu–O": {"least_angstrom": 2.07, "mean_angstrom": 2.55, "film_atoms": 12, "film_atoms_near_the_least": 5, "near_means_within_angstrom": 0.35}, "Cu–Hf": {"least_angstrom": 2.8, "mean_angstrom": 3.27, "film_atoms": 12, "film_atoms_near_the_least": 4, "near_means_within_angstrom": 0.35}}, "in_the_top_angstrom_of_a_cell_of_the_bare_face": "1 O and 1 Hf", "area_angstrom2": 63.7, "film_principal_strains": [0.0022, -0.0357], "angle_as_laid_between_film_shortest_in_plane_bond_and_face_shortest_repeat_degrees": 14.0, "k_mesh": [5, 2, 1], "electron_barrier_with_HSE06_edges_eV": 1.75, "ceramic_HSE06_gap_on_its_mesh_eV": 6.36, "barrier_range_over_the_middle_atoms_eV": 0.75, "barrier_definition": "The bulk's HSE06 conduction edge, lined up on the electrostatic potential at the slab's middle atoms, less the slab's r²SCAN+rVV10 Fermi level. The range is the span of those atoms' line-ups. That span is between single sites of a thin, relaxed slab, and isn't the mean's error. In 173 test designs the innermost atoms alone moved the mean by at most about 0.25 eV.", "bulk_HSE06_and_r2SCAN_edges_seconds_on_16_CPUs": 11, "structure_relaxed_by_PET_MAD": {"cell_angstrom": [[3.569, 3.569, 0.0], [-7.137, 10.706, 0.0], [0.0, 0.0, 29.096]], "elements": ["O", "O", "O", "O", "O", "Hf", "Hf", "Hf", "Hf", "Hf", "O", "O", "O", "O", "O", "O", "O", "O", "O", "O", "Hf", "Hf", "Hf", "Hf", "Hf", "O", "O", "O", "O", "O", "O", "O", "O", "O", "O", "Hf", "Hf", "Hf", "Hf", "Hf", "O", "O", "O", "O", "O", "O", "O", "O", "O", "O", "Hf", "Hf", "Hf", "Hf", "Hf", "O", "O", "O", "O", "O", "Cu", "Cu", "Cu", "Cu", "Cu", "Cu", "Cu", "Cu", "Cu", "Cu", "Cu", "Cu", "Cu", "Cu", "Cu", "Cu", "Cu", "Cu", "Cu", "Cu", "Cu", "Cu", "Cu", "Cu", "Cu", "Cu", "Cu", "Cu", "Cu", "Cu", "Cu", "Cu", "Cu", "Cu", "Cu", "Cu", "Cu", "Cu", "Cu", "Cu", "Cu", "Cu", "Cu", "Cu", "Cu", "Cu", "Cu", "Cu"], "positions_angstrom": [[-1.844, 7.14, 5.5], [-1.844, 10.708, 5.5], [-5.413, 10.708, 5.5], [1.724, 3.571, 5.5], [-1.844, 3.571, 5.5], [-3.631, 7.139, 6.44], [-3.631, 10.708, 6.44], [3.506, 3.571, 6.44], [-0.062, 3.571, 6.44], [-0.062, 7.139, 6.44], [-3.628, 8.924, 7.374], [-3.628, 12.492, 7.374], [-0.059, 1.786, 7.374], [-0.059, 5.355, 7.374], [-0.059, 8.924, 7.374], [-1.828, 7.139, 8.092], [-1.828, 10.708, 8.092], [-5.396, 10.708, 8.092], [1.741, 3.57, 8.092], [-1.828, 3.57, 8.092], [-1.78, 8.923, 9.068], [-5.349, 8.923, 9.068], [-5.349, 12.492, 9.068], [1.788, 5.355, 9.068], [-1.78, 5.355, 9.068], [-3.569, 8.922, 10.091], [-3.569, 12.49, 10.091], [-0.0, 1.784, 10.091], [-0.0, 5.353, 10.091], [-3.569, 5.353, 10.091], [-1.783, 7.121, 10.72], [-1.788, 10.7, 10.724], [-5.355, 10.71, 10.763], [1.833, 3.645, 10.764], [-1.832, 3.489, 10.754], [-3.563, 7.096, 11.658], [-3.555, 10.722, 11.687], [-7.098, 10.798, 11.769], [0.002, 3.55, 11.567], [-0.043, 7.002, 11.743], [-3.647, 8.899, 12.686], [-3.614, 12.529, 12.707], [0.36, 1.92, 12.656], [-0.387, 5.185, 12.651], [-0.07, 8.854, 12.677], [-1.891, 7.095, 13.381], [-1.888, 10.676, 13.387], [-5.365, 10.714, 13.5], [2.046, 3.805, 13.621], [-2.117, 3.32, 13.57], [-1.857, 8.878, 14.261], [-5.347, 8.9, 14.299], [1.843, 1.884, 14.273], [1.726, 5.356, 14.809], [-1.933, 5.24, 14.213], [-3.591, 8.748, 15.305], [-3.517, 12.4, 15.326], [0.118, 2.108, 15.294], [-0.276, 5.249, 15.318], [-0.115, 8.974, 15.277], [-2.08, 9.857, 17.48], [-1.479, 7.448, 17.485], [-7.977, 15.798, 17.284], [-5.607, 15.182, 17.497], [-5.057, 12.832, 17.494], [-4.499, 10.436, 17.463], [-0.287, 11.66, 17.272], [0.277, 9.222, 17.273], [-6.185, 17.559, 17.44], [-3.845, 16.948, 17.28], [-3.271, 14.591, 17.428], [-2.722, 12.207, 17.29], [-1.644, 11.218, 19.413], [-1.038, 8.812, 19.481], [-7.593, 17.122, 19.472], [-5.21, 16.557, 19.488], [-4.626, 14.162, 19.518], [-4.017, 11.775, 19.489], [-3.431, 9.391, 19.482], [0.701, 10.591, 19.417], [-5.809, 18.955, 19.406], [-7.033, 14.747, 19.44], [-2.85, 15.952, 19.483], [-2.256, 13.561, 19.462], [-1.215, 12.536, 21.54], [-0.62, 10.156, 21.54], [-0.025, 7.777, 21.54], [-4.784, 17.888, 21.54], [-4.189, 15.509, 21.54], [-3.594, 13.13, 21.54], [-2.999, 10.751, 21.54], [-2.404, 8.372, 21.54], [-1.81, 5.993, 21.54], [-6.568, 16.104, 21.54], [-5.973, 13.725, 21.54], [-5.378, 11.346, 21.54], [-2.008, 9.76, 23.596], [-1.413, 7.381, 23.596], [-7.956, 15.708, 23.596], [-5.576, 15.113, 23.596], [-4.982, 12.734, 23.596], [-4.387, 10.355, 23.596], [-0.224, 11.544, 23.596], [0.371, 9.165, 23.596], [-6.171, 17.492, 23.596], [-3.792, 16.897, 23.596], [-3.197, 14.518, 23.596], [-2.603, 12.139, 23.596]]}, "structure_relaxed_by_DFT": {"cell_angstrom": [[3.569, 3.569, 0.0], [-7.137, 10.706, 0.0], [0.0, 0.0, 29.096]], "elements": ["O", "O", "O", "O", "O", "Hf", "Hf", "Hf", "Hf", "Hf", "O", "O", "O", "O", "O", "O", "O", "O", "O", "O", "Hf", "Hf", "Hf", "Hf", "Hf", "O", "O", "O", "O", "O", "O", "O", "O", "O", "O", "Hf", "Hf", "Hf", "Hf", "Hf", "O", "O", "O", "O", "O", "O", "O", "O", "O", "O", "Hf", "Hf", "Hf", "Hf", "Hf", "O", "O", "O", "O", "O", "Cu", "Cu", "Cu", "Cu", "Cu", "Cu", "Cu", "Cu", "Cu", "Cu", "Cu", "Cu", "Cu", "Cu", "Cu", "Cu", "Cu", "Cu", "Cu", "Cu", "Cu", "Cu", "Cu", "Cu", "Cu", "Cu", "Cu", "Cu", "Cu", "Cu", "Cu", "Cu", "Cu", "Cu", "Cu", "Cu", "Cu", "Cu", "Cu", "Cu", "Cu", "Cu", "Cu", "Cu", "Cu", "Cu", "Cu", "Cu"], "positions_angstrom": [[-1.844, 7.14, 5.5], [-1.844, 10.708, 5.5], [-5.413, 10.708, 5.5], [1.724, 3.571, 5.5], [-1.844, 3.571, 5.5], [-3.631, 7.139, 6.44], [-3.631, 10.708, 6.44], [3.506, 3.571, 6.44], [-0.062, 3.571, 6.44], [-0.062, 7.139, 6.44], [-3.628, 8.924, 7.374], [-3.628, 12.492, 7.374], [-0.059, 1.786, 7.374], [-0.059, 5.355, 7.374], [-0.059, 8.924, 7.374], [-1.828, 7.139, 8.092], [-1.828, 10.708, 8.092], [-5.396, 10.708, 8.092], [1.741, 3.57, 8.092], [-1.828, 3.57, 8.092], [-1.78, 8.923, 9.068], [-5.349, 8.923, 9.068], [-5.349, 12.492, 9.068], [1.788, 5.355, 9.068], [-1.78, 5.355, 9.068], [-3.569, 8.922, 10.091], [-3.569, 12.49, 10.091], [0.0, 1.784, 10.091], [0.0, 5.353, 10.091], [-3.569, 5.353, 10.091], [-1.786, 7.12, 10.704], [-1.787, 10.707, 10.703], [-5.353, 10.705, 10.735], [1.83, 3.644, 10.739], [-1.824, 3.489, 10.728], [-3.567, 7.109, 11.687], [-3.56, 10.734, 11.7], [-7.099, 10.788, 11.787], [0.005, 3.543, 11.59], [-0.038, 7.002, 11.757], [-3.585, 8.923, 12.662], [-3.594, 12.524, 12.682], [0.374, 1.903, 12.626], [-0.364, 5.189, 12.636], [-0.07, 8.853, 12.646], [-1.888, 7.087, 13.357], [-1.812, 10.706, 13.357], [-5.347, 10.706, 13.462], [2.047, 3.784, 13.566], [-2.086, 3.327, 13.518], [-1.835, 8.89, 14.236], [-5.327, 8.909, 14.331], [1.848, 1.874, 14.288], [1.723, 5.34, 14.778], [-1.929, 5.235, 14.219], [-3.545, 8.786, 15.265], [-3.514, 12.356, 15.269], [0.097, 2.128, 15.216], [-0.274, 5.293, 15.28], [-0.109, 8.948, 15.238], [-2.076, 9.857, 17.437], [-1.477, 7.452, 17.451], [-7.99, 15.794, 17.256], [-5.596, 15.174, 17.434], [-5.056, 12.833, 17.434], [-4.491, 10.448, 17.398], [-0.284, 11.646, 17.243], [0.29, 9.227, 17.256], [-6.187, 17.551, 17.391], [-3.851, 16.954, 17.226], [-3.257, 14.582, 17.355], [-2.694, 12.21, 17.255], [-1.639, 11.217, 19.378], [-1.033, 8.814, 19.434], [-7.582, 17.121, 19.423], [-5.196, 16.555, 19.435], [-4.614, 14.163, 19.458], [-4.013, 11.782, 19.427], [-3.431, 9.398, 19.425], [0.711, 10.594, 19.384], [-5.801, 18.948, 19.37], [-7.013, 14.748, 19.387], [-2.845, 15.952, 19.422], [-2.252, 13.565, 19.408], [-1.216, 12.551, 21.479], [-0.622, 10.172, 21.479], [-0.027, 7.793, 21.479], [-4.785, 17.904, 21.479], [-4.19, 15.525, 21.479], [-3.595, 13.146, 21.479], [-3.001, 10.767, 21.479], [-2.406, 8.388, 21.479], [-1.811, 6.009, 21.479], [-6.569, 16.12, 21.479], [-5.974, 13.741, 21.479], [-5.38, 11.362, 21.479], [-2.009, 9.776, 23.535], [-1.415, 7.396, 23.535], [-7.957, 15.723, 23.535], [-5.578, 15.128, 23.535], [-4.983, 12.749, 23.535], [-4.388, 10.37, 23.535], [-0.225, 11.56, 23.535], [0.37, 9.181, 23.535], [-6.173, 17.508, 23.535], [-3.794, 16.913, 23.535], [-3.199, 14.534, 23.535], [-2.604, 12.155, 23.535]]}, "run_times": ["search of a film's placings with PET-MAD (108 atoms): 113 s on 16 vCPUs (AMD EPYC).", "r²SCAN+rVV10 relaxation of a slab, 5 runs (48 to 108 atoms): 45 to 377 s each on 16 vCPUs (AMD EPYC).", "r²SCAN+rVV10 levels of a slab (108 atoms): 159 s on 16 vCPUs (Intel Xeon)."]}